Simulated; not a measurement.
{"film": "amorphous In–Sn–Zn oxide (In:Sn:Zn = 1:1:1)", "defect": "an oxygen vacancy", "series": "Oxygen vacancies in amorphous In–Sn–Zn oxide (In:Sn:Zn = 1:1:1), from site to site", "method": "Plane-wave PAW DFT in our DFT code, at the one k-point (¼, ¼, ¼) and at the film's own fixed lattice. r²SCAN found the structures, with the middle of a smooth cutoff at 330 eV in the searches and then at 540 eV. HSE06, DD-PBE0 and HISS are single points at those structures, at 510 eV. DD-PBE0 has 1/ε∞ = 0.256 of exact exchange, by the film's calculated ε∞, and HISS is a double range-separated hybrid. An even number of electrons was relaxed without spin, and then tested for a lower magnetic state in r²SCAN, but in the hybrids only at saddles with a narrow gap. \"HSE06, relaxed\" is no single point, but has each structure converged again in HSE06. At each charge DFT relaxed starting structures about the site, and for a full shell that stayed there a learned potential proposed more. The lowest form at the site was taken, which needn't be the lowest in the cell. Where hops were searched, it then settled, step by step, into any lower minimum that it reaches with its electrons kept, either over less than 0.2 eV or, if that minimum is no hop away, by a way no higher than its lowest hop. Values are for the settled form unless they say otherwise. A vacancy lies at that O site of the perfect film which is left over when all O are matched to those by the least movement, so it can move while trapped electrons stay on some of the same metals. An ionised one often settles at another site, and its main level then includes that move. Annealing, which wasn't done, would let an ionised one find lower sites and the glass close up further about it, and so raise its levels. Where no other start held two electrons, some moved metals or an O by 1 to 3 Å to make room for them, and how fast such a form arises is unknown. A formation energy has the Fermi level at the conduction edge, counts O from ½O₂ and H from ½H₂ at rest, and has Kumagai and Oba's correction for a charge's images. A level (q/q′) is the Fermi level at which those charges tie. Levels are counted from the same method's conduction edge in the perfect cell, with its atoms at rest, so a negative one is in the gap and a positive one in the band. That edge is at Γ, from a 2×2×2 mesh. Electrons that spread over more than a quarter of the atoms are the band's, and give no value. Atoms' shares and charges, lengths and harmonic wavenumbers are r²SCAN's. A free energy adds the ideal gas and three modes for each atom that comes or goes, and no other change in the film's vibrations or edges. To see whether the glass itself had relaxed, each full shell's form was undone, with any missing O put back in the best of up to 25 holes. A form one hop away wasn't, and may include such a gain. It's the end of one of the lowest few hops, and others may end lower. A metal counts as bonded to O and to H within 2.65 and 2.45 Å for In, 2.6 and 2.35 Å for Sn and 2.5 and 2.25 Å for Zn. A bond to O is broken or made if it passes that by 0.15 Å on both sides. Coordinates are in Å from the O, the vacant site, the H or the middle of two H.", "film's_making": "The film is modelled by 6 cubic and periodic cells of 150 atoms, with no surface and no hydrogen of their own. They're fully oxidised (In at +3, Sn at +4, Zn at +2), so no cation dopes them, and they have no carriers. A learned potential cooled each from a melt, at 30 K/ps from 1,900 to 700 K, at no pressure. Its cations began mixed at random, and cells so small can't show whether they would separate. 1 more of this film's cells was dropped for beginning to crystallise. r²SCAN relaxed the cells to zero pressure, though a cube keeps a shear stress, mostly of 1 to 2 GPa, and aged them: it put a vacancy (neutral, and +2) or a proton at each O, or a hydride beside each metal atom, relaxed, undid that and relaxed again, and kept forms that were over 0.04 eV lower with no O–O or metal–metal bond. A wider search can still find lower ones. A sputtered or ALD film isn't made so, and its structure may differ.", "known_errors": "A random sample of defects was repeated, across some tens of amorphous oxides of In or Sn with various other cations. At the same structures, 34 r²SCAN levels differed in VASP by 0.03 eV, and 70 formation energies by 0.05 (root mean squares; 2 and 4% of the gap). From each method's conduction edge, 136 levels lay on average 0.53 eV higher in r²SCAN than in the RPA with G₀W₀'s edge, and 0.38 higher in HSE06 (20 and 14% of G₀W₀'s gap). DD-PBE0's and HISS's differed from the RPA's by 2 and 4% of it (root mean squares), though their gaps are 19 and 23% wider. None of those was a one-electron level, or that of a hydroxyl's own search. The following tests are of the same methods in amorphous In–Ga–Zn oxides, and not in this film. At 34 sites r²SCAN's search was repeated with twice the effort and another seed. Of their 60 forms, 49 kept their energy within 0.05 eV. Seven came out lower, by up to 0.4 eV (about 30% of r²SCAN's gap), and four higher, by up to 0.75. Forms in five compositions were relaxed again in cells eight times as large, in r²SCAN at the lower cutoff and with no new search. Some bare vacancies then gave their electrons to the band, and fell by 0.4 to 1.5 eV (30% of r²SCAN's gap or more), so the small cell can hold forms that a film wouldn't. They were all three neutral ones whose filled level lay within 0.3 eV of the conduction edge, three of 13 from there to 0.7, and seven of nine at +1 within 0.6, but none of 13 deeper forms. With electrons kept at the defect, 39 levels moved by 0.05 eV (root mean square; 4% of that gap), and 81 formation energies by 0.06, but 20 others, in which more than five atoms move over 0.5 Å, by 0.18 (15%). Where the ionised vacancy barely stays at its site, how far it settles depends on the search. ", "lab_check": "Nothing that this method gives for defects in this film has been checked against measurements. Against six measured amorphous oxides with Sn or Mg, HSE06's gaps were on average 31% too narrow, and HISS's and DD-PBE0's 12 and 15% off (root mean squares). What follows is of the same method in oxides of In, Ga and Zn alone. We found no measured thermodynamic level or formation energy of this defect in an amorphous film, so those and their trends with composition are unchecked. In crystalline ZnO, each method makes the vacancy deep, with no stable +1 charge, as is observed. Its filled level's depth there was 32% (1.0 eV) less than its absorption peak's energy in HSE06, which misses our bar of 0.8 eV, and 9 to 11% less in DD-PBE0 and HISS. With no bar set, 53 neutral vacancies' filled levels in amorphous InGaZnO₄ were compared with the mean optical depths of states in two sorts of transistor, which were put down to vacancies only by comparison with DFT. On average HSE06's were 17 and 31% too shallow, DD-PBE0's 36 and 13% too deep, and HISS's within 15%. HSE06's gap of amorphous InGaZnO₄ is 21% under measured ones, and DD-PBE0's and HISS's are 8 to 9% over.", "cell": {"atoms": "In20 Sn20 Zn20 O90", "side_Å": 12.37, "film's_density_g/cm³": 6.49}, "site": "cell 1, site 87 (InSn3), an O that was chosen at random, apart from its cell's others", "that_O_in_the_perfect_film": {"its_metals_(and_how_many_O_each_has)": "Sn at 2.15 Å (6 O), Sn at 2.22 Å (6 O), Sn at 2.24 Å (6 O), In at 2.52 Å (6 O)", "Bader_charge_e": -1.34, "electron's_potential_energy_over_the_mean_at_O_eV": -0.39, "atoms_within_3.5_Å_xyz": "O 0.00 0.00 0.00; Sn 0.27 -1.66 -1.34; Sn -1.24 -0.71 1.70; Sn 0.62 2.14 -0.14; Zn -2.10 0.60 -1.23; In 1.97 -0.73 1.38; O 1.93 1.37 1.18; O -2.60 0.50 0.81; O -1.15 -2.50 0.55; O 1.57 -2.33 0.00; O -1.10 2.25 -1.33; O -1.73 -1.44 -1.85; O 0.41 -1.58 2.57; O 1.20 -0.66 -2.79; O -0.86 0.94 2.91; O 1.87 2.30 -1.74; O -0.47 3.17 1.32"}, "cell's_gap_eV": {"r²SCAN": 0.94, "HSE06": 1.99, "DD-PBE0": 2.75, "HISS": 2.98, "HSE06, relaxed": 2.05}, "calculated_static_permittivity_in_the_correction": 15.0, "charges": [{"charge": "+2", "starting_structures": "29, of which 4 went to another place or bonding", "has_settled_at_another_O_site": {"its_metals_(and_how_many_O_each_has)": "Sn at 1.98 Å (6 O), In at 2.15 Å (6 O), In at 2.34 Å (6 O)", "Bader_charge_e": -1.27, "electron's_potential_energy_over_the_mean_at_O_eV": 0.22}, "from_the_chosen_site_Å": 2.8, "film's_change": {"furthest_move": "O by 2.17 Å", "move_over_0.5_Å": "4 O, 1 Zn and 1 In", "bonds_broken": "3 In–O and 3 Zn–O", "bonds_made": "2 In–O, 1 Sn–O and 4 Zn–O"}, "atoms_within_3.5_Å_xyz": "O 0.71 -0.99 1.66; Sn -1.47 0.66 -1.43; O -1.16 1.81 0.17; In 0.40 1.40 1.70; O -1.08 -1.17 -2.15; O -2.62 -0.30 0.45; In -1.43 -1.42 1.86; In 1.26 -2.52 0.19; O -1.31 0.56 2.70; O -0.95 -2.90 0.44; O 2.35 -1.62 -1.39; O -0.34 1.60 -2.73; O 2.44 1.57 1.44", "formation_energy_eV": {"r²SCAN": 2.65, "HSE06": 2.83, "DD-PBE0": 3.51, "HISS": 4.02}, "of_which_the_images'_correction_in_r²SCAN_eV": 0.33, "a_lower_form_one_hop_away": {"hop": "the vacancy moves", "barrier_in_r²SCAN_eV": 0.64, "formation_energy_eV": {"r²SCAN": 1.92, "HSE06": 2.03, "DD-PBE0": 2.72, "HISS": 3.35, "HSE06, relaxed": 2.13}, "notes": ["This site's list of hops leaves it out, as its search keeps only one for each place and each highest saddle.", "As an exception, this one was undone too, in r²SCAN at the lower cutoff, which showed no gain of the film's own of over 0.05 eV."]}, "formation_energy_at_the_chosen_site,_before_it_settles_eV": {"r²SCAN": 3.07, "HSE06": 3.12, "DD-PBE0": 3.8, "HISS": 4.18, "HSE06, relaxed": 3.22}}, {"charge": "+1", "starting_structures": "3, of which 3 gave electrons to the conduction band", "no_form": "r²SCAN found none here, and the hybrids weren't tried."}, {"charge": "0", "starting_structures": "38, of which 6 gave electrons to the conduction band", "trapped_electrons": {"of_the_highest_filled_level": "Sn with 4 O has 25% (and gains 0.85 e)"}, "film's_change": {"furthest_move": "Zn by 0.66 Å", "move_over_0.5_Å": "1 Zn and 1 O", "bonds_broken": "1 In–O, 1 Sn–O and 4 Zn–O", "bonds_made": "2 In–O and 3 Zn–O"}, "atoms_within_3.5_Å_xyz": "Sn 0.47 -1.52 -1.38; O 1.74 1.01 1.06; Sn -1.33 -0.81 1.78; Sn 0.76 2.27 -0.12; O -2.43 0.47 0.70; O -0.95 2.19 -1.20; Zn -2.14 0.67 -1.46; O -1.12 -2.50 0.56; In 2.11 -1.18 1.52; O -1.81 -1.36 -1.97; O 0.33 -1.62 2.57; O 1.84 -2.44 -0.19; O -0.88 0.89 2.92; O 1.39 -0.75 -3.05", "trapped_electrons'_Kohn–Sham_level_eV": {"r²SCAN": -0.07, "HSE06": -0.46, "DD-PBE0": -1.12, "HISS": -0.82, "HSE06, relaxed": -0.76}, "formation_energy_eV": {"r²SCAN": 3.85, "HSE06": 3.65, "DD-PBE0": 3.7, "HISS": 4.2, "HSE06, relaxed": 3.63}}], "level_(+2/0)_from_the_conduction_edge_eV": {"r²SCAN": 0.6, "HSE06": 0.41, "DD-PBE0": 0.1, "HISS": 0.09}, "that_level_with_the_lower_forms_one_hop_away_eV": {"r²SCAN": 0.97, "HSE06": 0.81, "DD-PBE0": 0.49, "HISS": 0.42, "HSE06, relaxed": 0.75}, "stable_charge_at_the_conduction_edge,_before_any_hop": {"r²SCAN": "+2", "HSE06": "+2", "DD-PBE0": "+2", "HISS": "+2"}, "those_methods_agree_on_it": true, "levels_with_every_charge_at_the_chosen_site_eV": {"(+2/0)": {"r²SCAN": 0.39, "HSE06": 0.27, "DD-PBE0": -0.05, "HISS": 0.01, "HSE06, relaxed": 0.2}}, "notes": ["At charge +2, relaxing in HSE06 led to another structure, with a move of 1.1 Å, so that has no value.", "At charge 0, in r²SCAN, the highest filled level lies over the conduction edge or within 0.3 eV of it, so in a larger cell the band may take its electrons.", "At charge 0, r²SCAN's search found a way under 0.2 eV high on which it gives electrons to the conduction band."], "note_on_the_runs": "A run of rough relaxations has up to four, with the time of all and the steps of the longest.", "run_times": ["rough r²SCAN relaxations of a search, in our DFT code, 51 runs (149 to 150 atoms): 71 to 2,259 s each on 4 vCPUs (AMD EPYC, Intel Xeon).", "relaxations with a learned potential, and not DFT, 2 runs (149 atoms): 7 to 8 s each on one shared H100.", "r²SCAN relaxation and single point, in our DFT code, 7 runs (149 to 150 atoms): 157 to 581 s each on 8 vCPUs (AMD EPYC, Intel Xeon).", "single points in HSE06, DD-PBE0, HISS, with the search for lower states, in our DFT code, 5 runs (149 to 150 atoms): 46 to 67 s each on one H100.", "HSE06 relaxation and single point, in our DFT code, 5 runs (149 to 150 atoms): 21 to 26 s each on one H100.", "the molecule O₂ in each method, in our DFT code (2 atoms): 66 s on one H200.", "r²SCAN force constants by finite differences, in our DFT code (150 atoms): 206 s on 8 vCPUs (AMD EPYC).", "r²SCAN saddle search and single point, in our DFT code (149 atoms): 255 s on 8 vCPUs (Intel Xeon).", "single points in r²SCAN, HSE06, DD-PBE0, HISS, with the search for lower states, in our DFT code (150 atoms): 114 s on one H100.", "single points in HSE06, with the search for lower states, in our DFT code (150 atoms): 37 s on one H100."]}